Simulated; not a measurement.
{"formula": "PdAu2Al6", "space_group": "Immm", "property": "electric field gradients and quadrupole couplings", "method": {"name": "r²SCAN", "program": "our DFT code", "known_error": "These runs use's own PAW data, which differ from the ground state's."}, "notes": ["The gradients are for atoms at rest. Vzz is the tensor's principal value of largest size. A coupling is the size of eQVzz/h, for the isotope's tabulated quadrupole moment Q (Stone, IAEA, INDC(NDS)-0833, 2021). A site's number counts its element's sites in the structure's order.", "Spin–orbit coupling is left out, which can move the gradients at and beside Au. In our tests it moved some heavy elements' by next to nothing, and Bi's in Bi₂Se₃ by over half."], "caution": "Some of these results are doubtful; see the notes after them.", "structure": {"cell": {"a": 4.224, "b": 5.978, "c": 12.688}, "sites": [["Pd", "2a", 0, 0, 0], ["Au", "4i", 0, 0, 0.3334], ["Al", "4h", 0, 0.2591, 0.5], ["Al", "8l", 0, 0.2452, 0.1632]], "relaxed_in": "r²SCAN", "starting_structure": "a calculated one from the Alexandria database"}, "values": {"sites": {"Pd": {"Vzz_1e21_V_per_m2": -0.54, "asymmetry": 0.23, "isotope": "105Pd", "quadrupole_coupling_size_MHz": 8.54, "highest_NQR_line_MHz": 2.54}, "Au": {"Vzz_1e21_V_per_m2": 1.1, "asymmetry": 0.23, "Vzz_axis": "along c", "isotope": "197Au", "quadrupole_coupling_size_MHz": 14.5, "highest_NQR_line_MHz": 7.33}, "Al1": {"Vzz_1e21_V_per_m2": -0.62, "asymmetry": 0.92, "isotope": "27Al", "quadrupole_coupling_size_MHz": 2.19, "highest_NQR_line_MHz": 0.586}, "Al2": {"Vzz_1e21_V_per_m2": -0.64, "asymmetry": 0.08, "isotope": "27Al", "quadrupole_coupling_size_MHz": 2.28, "highest_NQR_line_MHz": 0.684}}}, "ground_state": {"method": "r²SCAN", "program": "our DFT code", "energy_above_hull_meV_per_atom": 4, "magnetic_order": "none"}, "notes_on_the_results": {"notes": ["At Au, a coarser mesh of k-points changes the gradient by 11%.", "By Löwdin's projections in our DFT code, Au's d orbitals hold 9.50 electrons, and dxy + dx²−y² − (dxz + dyz)/2 − dz² is 0.00, with z along the axis of Vzz. These counts move charge from anions to cations, so they compare only between sites with like neighbours, and to about 0.03 electron. A positive imbalance makes Vzz more positive, but uneven p orbitals, which aren't counted, often outweigh it.", "The gradient at Pd is what is left of large parts that cancel. In our repeats of gradients over 0.3 × 10²¹ V/m² that passed our other checks, our DFT code's and VASP's sizes differed by over a quarter at 3 of 36 sites of Pd.", "The gradient at Au is less sure than the known error says. Those of linear gold(I) were 11 to 38% too small, and those of square-planar gold(III) up to 1.9 mm/s off, most of all where the measured one is near zero.", "At Pd, Al1 and Al2, a coarser mesh of k-points may change the gradient by up to a quarter, or by 0.04 × 10²¹ V/m² where it is small.", "Where the asymmetry is near 1, Vzz's sign and axis say little."]}, "run_times": {"this_property": ["Our DFT code, r²SCAN single point with electric field gradients (9 atoms, 2,560 k-points): 61 s on 4 vCPUs (Intel Xeon).", "Our DFT code, r²SCAN single point with electric field gradients on a coarser k-mesh as a check (9 atoms, 1,125 k-points): 77 s on 4 vCPUs (Intel Xeon).", "Our DFT code, r²SCAN single point (9 atoms, 540 k-points): 15 s on 4 vCPUs (AMD EPYC).", "Together these used 10 vCPU-minutes."]}}